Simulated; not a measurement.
{"formula": "ErNiSi3", "space_group": "Cmmm", "property": "Seebeck coefficient against doping and temperature", "of": {"carriers": "holes"}, "method": {"name": "Boltzmann equation at a constant relaxation time, on r²SCAN's bands with spin–orbit coupling", "program": "VASP 6.6.1 and BoltzTraP2 26.3.1", "known_error": "In our tests on six undoped semimetals at 300 K, it had the wrong sign in four, and missed the measured coefficients by 9 to 177 μV/K. In later tests with our DFT code on ScAs and WSi₂, whose bands overlap by over 1 eV, it had the right signs, and missed their small coefficients by up to 7 μV/K. Our only test on a doped crystal whose bands overlap by over 0.1 eV in r²SCAN was Cu₃SbSe₄, which is really a semiconductor, and there it missed measured coefficients by up to 340 μV/K."}, "notes": ["The bands are VASP's, with its own PAW files, since our DFT code can't give spin–orbit coupling with the PAW files that we made to hold 4f in the core. So their gap without the coupling can differ from the ground state's.", "Each mass is that of one parabolic band with as many holes and the same conductivity or Seebeck coefficient. Those are of the holes alone, and count the undoped crystal's own among them. The Seebeck mass is null where no such band was found.", "The values without an axis are for grains of all orientations side by side.", "While one sign of carrier conducts, the coefficient depends on how the relaxation time changes with energy, and not on its length. The second set of values has scattering in proportion to the density of states, which in doped crystals missed measurements by more, nearly always falling short, and sometimes had the wrong sign. Among undoped semimetals it had the measured sign in CoSi, NbP, NbAs, TaAs and ScAs, but on r²SCAN's bands not in Fe₂VAl.", "Doping only moves the Fermi level in the static crystal's bands, which is crude at 10²¹ per cm³. Phonon drag and polarons are left out, and whether the crystal can be so doped or so heated isn't calculated.", "The remaining notes are on the crystal's structure and ground state.", "Er is calculated as trivalent, with its 4f electrons held in the core, so their moment and levels are left out. Its PAW file is pslibrary's, regenerated with an added f projector that was set by agreement with VASP."], "caution": "Some of these results are doubtful; see the notes after them.", "structure": {"cell": {"a": 3.899, "b": 20.847, "c": 3.918}, "sites": [["Er", "4i", 0, 0.1688, 0], ["Ni", "4j", 0, 0.3894, 0.5], ["Si", "4i", 0, 0.4436, 0], ["Si", "4j", 0, 0.0565, 0.5], ["Si", "4j", 0, 0.2822, 0.5]], "relaxed_in": "r²SCAN", "starting_structure": "a measured one from the Crystallography Open Database"}, "values": {"seebeck_coefficient_microvolt_per_K": null}, "ground_state": {"method": "r²SCAN", "program": "our DFT code", "energy_above_hull_meV_per_atom": 0, "magnetic_order_without_4f_moments": "none"}, "notes_on_the_results": {"notes": ["The interpolation misses further points by about 17 meV, which is more than our check allows. So the figures are only a guide, and aren't counted as this crystal's values.", "The undoped crystal's own electrons and holes change the coefficient by 10 μV/K or more up to 10²¹ per cm³ at 300 K, up to 10²¹ at 600 K and up to 10²¹ at 900 K, and the second set's often at heavier doping and lower temperature too. Those values, of which some even have their sign reversed, hang on the overlap, and on giving electrons and holes the same relaxation time.", "The bands have an overlap of 2.44 eV, against an overlap of 2.30 eV without spin–orbit coupling. A narrow gap or an overlap can change much with the method, and these results with it. The 4f electrons of Er are held in the core. That leaves out their moments, which would scatter the carriers, and their levels, which may lie in the gap and trap them.", "Within 0.3 eV of their top, the valence bands have maxima at a point near k = (0.23, 0, 0.05) (4 valleys), at a point near k = (0.1, 1, 0.21) (4 valleys, 0.15 eV lower) and at a point near k = (0, 1, 0.17) (2 valleys, 0.25 eV lower). Here k is in the reciprocal axes of the conventional cell. Valleys with a barrier of under 15 meV between them count as one.", "BoltzTraP2 interpolated the bands from 841 k-points that symmetry leaves distinct, and misses further points in and around the overlap by about 17 meV.", "If the real crystal has a gap, even HSE06 may leave it too narrow or closed, since the structure was relaxed without one, which can move the bonds that set it.", "The undoped values hang on the overlap, and the coefficient above all on the assumption that electrons and holes have the same relaxation time. At 300, 600 and 900 K the two sets disagree even in its sign, so the bands alone don't settle it.", "The highest power factor is sought among the dopings of 10¹⁷ to 10²¹ per cm³ that give the coefficient the carriers' own sign, and leave the Fermi level within 0.5 eV of the overlap. At 300, 600 and 900 K it is still rising at one of those limits. At 300, 600 and 900 K its coefficient is under 100 μV/K in size, so the carriers' own conduction of heat would leave a poor thermoelectric."]}, "run_times": {"this_property": ["VASP, r²SCAN single point, 2 runs (10 atoms): 84 s (30 k-points, light settings) and 5.7 min (280 k-points) on 4 vCPUs (AMD EPYC).", "VASP, r²SCAN single point with band energies (10 atoms, 280 k-points, bands at 150 k-points): 5.1 min on 16 vCPUs (AMD EPYC).", "VASP, r²SCAN+SOC single point with band energies, 4 runs (10 atoms, 432 k-points): from 30 min (bands at 60 k-points) to 80 min (bands at 267 k-points) on 16 vCPUs, summing to 4.1 h.", "BoltzTraP2, band interpolation and Boltzmann transport (10 atoms, 30 bands, 841 irreducible k-points): 37 s on 4 vCPUs (Intel Xeon).", "BoltzTraP2, band interpolation and search for valleys (10 atoms, 30 bands, 841 irreducible k-points): 23 s on 4 vCPUs (Intel Xeon).", "Together these used 68 vCPU-hours."]}}